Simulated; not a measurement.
{"material": "amorphous Ge₂₄Se₇₆", "nominal_atomic_percent": {"Ge": 24.0, "Se": 76.0}, "how_its_cells_were_made": "A learned potential (a NEP) cooled 6 melts of about 100 atoms (starting temperature 1200 K) at 0.7 K/ps, under 0.3 GPa, and another, PET-MAD, annealed them. VASP, in r²SCAN+rVV10 without spin, then relaxed each glass's atoms and volume at 0 K. The melts were cooled under a load, which was chosen to bring six trial glasses near their measured densities. So fast a quench leaves more disorder than a real glass has, and the composition may really crystallise or unmix.", "cells": 6, "density": {"method": "The volume that VASP's r²SCAN+rVV10 gave after the learned potential's quench.", "known_error": "It was about 4% under the measured density in 32 chalcogenide glasses and films.", "g_per_cm3": 4.12}, "thermal_conductivity": {"method": "Calculated by the harmonic theory of Allen and Feldman, in r²SCAN+rVV10 without spin, by our plane-wave PAW DFT code. That relaxed each cell's atoms again at its volume, to 0.003 eV/Å, and found its force constants by perturbation theory, at 300 eV and Γ. They were interpolated to 4×4×4 wavevectors, with the long-ranged forces of the Born charges. A mode's diffusivity sums its couplings to the others by the heat flux, and we gave that sum's delta function a Gaussian's standard deviation of 0.38 to 0.4 meV, which is four spacings of the lower half of the modes. The modes have Bose–Einstein statistics, and the structure is frozen at every temperature. Anharmonicity, the long free paths of sound waves, any electrons' heat and a film's interfaces are left out.", "known_error": "It usually reads low, and it failed its check on changes. For about 35 chalcogenide glasses and films at room temperature, it gave a median of about 0.75 of the measured value, and 0.6 to 1.15 for eight in ten. Most bulk selenides read about 0.7, as did Ge₂Sb₂Te₅, the best-measured film, while one laboratory's films and two Te-rich glasses mostly read high. It followed the changes among bulk Ge–Ga–Se glasses, but among like tellurides it did worse than assuming none. Other temperatures are unchecked, and many such glasses soften or crystallise below 600 K.", "numerical_tests": "In tests on about ten chalcogenide cells, another k-point moved the value at 300 K by up to 4%, and the recommended 500 eV by about 1% at most. Leaving out the Born charges' forces lowered it by 2 to 6%. VASP's force constants, with our own sum, gave 7% more in one cell. Twice the atoms moved GeSe₂'s by −1 ± 3%.", "at_300_k_w_per_m_k": 0.138, "its_standard_error_over_the_cells": 0.002, "by_cell_at_300_k_w_per_m_k": {"1": 0.14, "2": 0.138, "3": 0.132, "4": 0.134, "5": 0.135, "6": 0.147}, "thermal_diffusivity_at_300_k_mm2_per_s": 0.11, "by_temperature_w_per_m_k": {"100 K": 0.122, "150 K": 0.131, "200 K": 0.134, "250 K": 0.136, "300 K": 0.138, "400 K": 0.139, "500 K": 0.14, "600 K": 0.14}}, "minimum_thermal_conductivity": {"method": "Cahill and Pohl's formula, for comparison, with the speeds of sound from Voigt's averages of VASP's r²SCAN+rVV10 elastic constants. For those a learned potential proposed how the ions follow a strain.", "known_error": "It reads high. For about 35 chalcogenides, the value at 300 K was a median 1.3 times the measured one, and 1.1 to 2.1 for eight in ten. Such cells' Young's moduli average about 14% under the measured ones, so the speeds are probably a little low.", "longitudinal_and_transverse_speeds_km_per_s": [2.07, 1.14], "at_300_k_w_per_m_k": 0.24, "at_high_temperature_w_per_m_k": 0.24}, "thermodynamics": {"method": "Our harmonic sums over the same r²SCAN+rVV10 modes of our DFT code, at constant volume.", "known_error": "They weren't checked against measurements. They leave out anharmonicity, expansion, the glass transition and the configurational entropy.", "heat_capacity_j_per_g_k": {"100 K": 0.217, "150 K": 0.261, "200 K": 0.284, "250 K": 0.296, "300 K": 0.304, "400 K": 0.311, "500 K": 0.315, "600 K": 0.317}, "vibrational_entropy_at_300_k_j_per_k_and_mole_of_atoms": 40.8, "zero_point_energy_mev_per_atom": 28.0}, "vibrations": {"method": "Our sums over the same harmonic r²SCAN+rVV10 modes and Allen–Feldman diffusivities of our DFT code, with the cells pooled. A participation ratio is 1 where all atoms share a mode's energy equally.", "known_error": "They weren't checked against measurements. In four cells of various glasses, VASP's wavenumbers agreed within about 5 cm⁻¹ (root mean square). So small a cell describes the lowest band poorly, and overstates a localised mode's participation ratio.", "columns": ["per cent of the modes", "their mean diffusivity in mm²/s", "per cent of the conductivity at 300 K", "their mean participation ratio at Γ", "per cent of the infrared intensity at Γ, by the Born charges of every cell"], "by_wavenumber_per_cm": {"0 to 20": [3.2, 0.405, 12.5, 0.43, 0.2], "20 to 40": [8.7, 0.267, 22.2, 0.45, 0.7], "40 to 60": [9.8, 0.2, 18.7, 0.45, 1.0], "60 to 80": [10.4, 0.156, 15.6, 0.44, 1.4], "80 to 100": [10.0, 0.116, 11.0, 0.43, 2.8], "100 to 120": [8.6, 0.083, 6.7, 0.37, 2.6], "120 to 140": [6.0, 0.053, 3.0, 0.3, 2.3], "140 to 160": [2.0, 0.016, 0.3, 0.17, 0.4], "160 to 180": [0.3, 0.007, 0.0, 0.07, 0.6], "180 to 200": [5.1, 0.015, 0.7, 0.13, 2.2], "200 to 220": [3.2, 0.01, 0.3, 0.09, 1.9], "220 to 240": [3.1, 0.007, 0.2, 0.08, 7.6], "240 to 260": [7.3, 0.038, 2.4, 0.17, 34.9], "260 to 280": [9.8, 0.042, 3.4, 0.2, 20.8], "280 to 300": [7.2, 0.033, 1.9, 0.16, 11.7], "300 to 320": [5.0, 0.026, 1.0, 0.13, 8.4], "320 to 340": [0.4, 0.007, 0.0, 0.06, 0.4]}}, "dielectric_response": {"method": "Perturbation theory in r²SCAN+rVV10 by our DFT code, on one shifted k-point, with the ions' part from the harmonic modes at Γ. One soft mode can dominate that part in a cell, so these are medians over every cell.", "known_error": "These weren't checked against measurements, and defect levels in a quenched cell's gap can inflate them. In 99 chalcogenide cells the electronic constant was a median 6% above that of a method in VASP, and the static one 9%. In cell 6, the program warned that the k-points may be too few for this response.", "electronic_dielectric_constant": 6.27, "static_dielectric_constant": 8.0, "mean_born_charges_e": {"Ge": 2.35, "Se": -0.74}}, "run_times": ["r²SCAN+rVV10 relaxation, perturbation theory with a field and Allen–Feldman sums in our DFT code, 6 runs (100 atoms): 897 to 1,167 s each on 16 vCPUs (AMD EPYC)."]}